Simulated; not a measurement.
{"formula": "Na3Ce3TiS8", "space_group": "R-3m", "property": "Bader charges", "method": {"name": "r²SCAN, with Bader's analysis of the density", "program": "our DFT code", "known_error": "In our tests on over 100 crystals, our DFT code's and VASP's mean charges of an element differed by 0.01 e in the median, and by about 0.3 e at most, in perchlorates, where our DFT code's match a calculation with all the electrons."}, "notes": ["Sites are numbered by element in the order of the structure's list, and are given only where an element's atoms differ by 0.05 e or more.", "A Bader charge is not an oxidation state: in a salt it's usually smaller, and in an alloy it also counts how the atoms share the space.", "Our own script averages the atoms' charges, and gives any maximum of the density on a bond between two like atoms of a non-metal or metalloid to those atoms.", "Electrons between the atoms, as in an electride, count as an atom's unless the density has a maximum there.", "The remaining notes are on the crystal's structure and ground state.", "r²SCAN leaves the 4f electron of trivalent Ce at the Fermi level, which can make an insulator a metal. A partly filled 4f shell has several states in r²SCAN, and a calculation can end in one that is up to 0.1 eV per atom above the lowest.", "r²SCAN can give a metal moments that are too large, or that the real one lacks, and can choose the wrong order."], "caution": "The crystal's structure or ground state is in some doubt; see the notes after the results.", "values": {"mean_charges_e": {"Na": 0.87, "Ce": 1.88, "Ti": 1.91, "S": -1.27}, "charges_of_unlike_sites_e": {"S1": -1.35, "S2": -1.24}, "mean_basin_volumes_Å3": {"Na": 9.5, "Ce": 20.4, "Ti": 9.4, "S": 33.6}}, "structure": {"cell": {"a": 8.072, "c": 19.891}, "sites": [["Na", "9d", 0.5, 0, 0.5], ["Ce", "9e", 0.5, 0, 0], ["Ti", "3a", 0, 0, 0], ["S", "6c", 0, 0, 0.2535], ["S", "18h", 0.1479, 0.8521, 0.0712]], "relaxed_in": "r²SCAN", "starting_structure": "a calculated one from the Alexandria database"}, "ground_state": {"method": "r²SCAN", "program": "our DFT code", "energy_above_hull_meV_per_atom": 41, "magnetic_order": "ferromagnetic", "kind_of_order_is_decided_in_this_method": false}, "notes_on_the_results": {"notes": ["The remaining notes are on the crystal's structure and ground state.", "The magnetic order is undecided, since the states that were compared may fill their orbitals differently."]}, "run_times": {"this_property": ["Our DFT code, r²SCAN single point with Bader charges (15 atoms, 6×6×6 k-mesh, spin-polarised): 8.5 min on 16 vCPUs (Intel Xeon)."]}}